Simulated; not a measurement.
{"formula": "TiPd3", "space_group": "P6_3/mmc", "property": "relaxed structure and ground state", "method": {"name": "PBEsol", "program": "dft", "in_general": "The crystal is relaxed with density functional theory in a plane-wave PAW code, using PBEsol, a GGA functional, with spin. DFT starts from a learned potential's guess (PET-MAD or PET-OMat) where that lies near the starting structure, and from the starting structure too where the guess goes far. A few collinear magnetic orders are tried wherever a moment survives, and the relaxation keeps the starting symmetry unless such an order lowers it. All this is at 0 K, for perfectly ordered crystals, without zero-point energy, spin–orbit coupling, a Hubbard U or long-range dispersion forces."}, "values": {"volume_Å3_per_atom": 14.46, "density_g_per_cm3": 10.54, "formation_energy_eV_per_atom": -0.684, "band_gap_eV": 0.0, "magnetic_order": "none"}, "structure": {"cell": {"a": 5.47, "c": 8.929}, "sites": [["Ti", "2a", 0, 0, 0], ["Ti", "2c", "1/3", "2/3", 0.25], ["Pd", "6g", 0.5, 0, 0], ["Pd", "6h", 0.8333, 0.6666, 0.25]], "relaxed_in": "PBEsol", "starting_structure": "a calculated one from the Materials Project", "before_relaxation": {"space_group": "P6_3/mmc", "cell": {"a": 5.514, "c": 8.99}, "sites": [["Ti", "2a", 0, 0, 0], ["Ti", "2c", "1/3", "2/3", 0.25], ["Pd", "6g", 0.5, 0, 0], ["Pd", "6h", 0.8335, 0.667, 0.25]]}}, "notes_on_the_results": {"notes": ["Relaxed TiPd₃: space group P6_3/mmc, 16 atoms in the primitive cell, 14.46 Å³ per atom, 10.54 g/cm³", "Neighbours: Ti1 has 12 Pd (6 at 2.73 and 6 at 2.74 Å) [cuboctahedron]. Ti2 has 12 Pd (6 at 2.73 and 6 at 2.74 Å) [anticuboctahedron]. Pd1 has 8 Pd (4 at 2.73 and 4 at 2.74 Å) and 4 Ti (2 at 2.73 and 2 at 2.74 Å) [cuboctahedron]. Pd2 has 8 Pd (6 at 2.73 and 2 at 2.74 Å) and 4 Ti (2 at 2.73 and 2 at 2.74 Å) [anticuboctahedron]. The shortest Ti–Ti distance is 3.87 Å.", "Formation energy: −0.684 eV per atom, from ω-Ti (space group P6/mmm; PBEsol puts this form 14 meV per atom lower than hcp Ti) and fcc Pd (space group Fm-3m).", "Magnetism: no moments. No lower state came from starting with parallel spins.", "Band gap (PBEsol): none, so it is a metal. The density of states at the Fermi level, averaged over about 0.1 eV, is 0.31 per eV per atom."]}, "run_times": {"this_calculation": ["PBEsol single point, 5 runs (16 atoms): from 7 s (196 k-points, light settings) to 27 s (486 k-points) on 4 vCPUs (AMD EPYC), summing to 76 s.", "PBEsol relaxation (16 atoms, 245 k-points, 5 steps): 12 s on 16 vCPUs (AMD EPYC).", "PBEsol single point with band energies (16 atoms, 245 k-points, bands at 95 k-points): 24 s on 16 vCPUs (Intel Xeon).", "Together these used 15 vCPU-minutes."]}}